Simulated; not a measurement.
{"formula": "Na5Ho4Si4O16F", "space_group": "I-4", "property": "dielectric response", "method": {"name": "r²SCAN perturbation theory, at 0 K", "program": "our DFT code", "known_error": "In our tests against measurements, in r²SCAN, electronic permittivities of main-group and closed-shell compounds were typically 4% too high (65 crystals), and static ones under 20 were 4% off (85, mostly measured at room temperature); in oxides with 4f in the core, three electronic ones were within 7% and four static ones under 30 were 1 to 22% off."}, "notes": ["The indices and the reflectance, at normal incidence, hold well below the gap and above the vibrations, and the polarisability is by Clausius and Mossotti's relation. A single permittivity is a mean over directions, and the single index and the reflectance follow from the mean electronic permittivity. The principal indices are listed lowest first, and the birefringence is their spread.", "Tensors have x along a and y in the plane of a and b, and a Born tensor is that of the atom at its site's listed position, with a row for each direction of the field. An element's sites are numbered in the structure's order.", "The listed frequencies are harmonic, at Γ and transverse, with each degenerate set given once. Stability away from Γ wasn't calculated.", "The static permittivity is for a cell that keeps its shape, so it leaves out any part from a piezoelectric strain.", "The remaining notes are on the crystal's structure and ground state.", "Ho is calculated as trivalent, with its 4f electrons held in the core, so their moment and levels are left out. Its PAW file is pslibrary's, regenerated with an added f projector that was set by agreement with VASP.", "The gap in r²SCAN is usually too narrow, but the 4f levels that are left out, above all Pr's and Tb's, can really lie inside a wide gap, and make the real one narrower still."], "values": {"static_permittivity": 11.3, "electronic_permittivity": 2.96, "ionic_permittivity": 8.35, "refractive_index": 1.72, "principal_refractive_indices": [1.716, 1.716, 1.73], "birefringence": 0.014, "reflectance_below_the_gap": 0.07, "electronic_polarisability_Å3_per_formula_unit": 33.5, "static_permittivity_tensor": [[9.61, 0, 0], [0, 9.61, 0], [0, 0, 14.7]], "electronic_permittivity_tensor": [[2.94, 0, 0], [0, 2.94, 0], [0, 0, 2.99]], "born_charges_e": [{"site": "Na1", "mean": 1.11, "tensor": [[1.11, 0.02, 0], [-0.02, 1.11, 0], [0, 0, 1.12]]}, {"site": "Na2", "mean": 1.12, "tensor": [[1.14, 0.05, 0], [0.07, 1.16, 0.01], [-0.01, 0.01, 1.07]]}, {"site": "Ho", "mean": 3.67, "tensor": [[4.02, -0.16, -0.16], [-0.14, 3.43, -0.02], [-0.05, -0.05, 3.58]]}, {"site": "Si", "mean": 2.94, "tensor": [[2.78, 0.45, -0.03], [0.39, 2.66, 0.08], [-0.09, 0.02, 3.37]]}, {"site": "O1", "mean": -2.0, "tensor": [[-2.27, -0.05, -0.53], [-0.07, -1.34, -0.41], [-0.49, -0.4, -2.39]]}, {"site": "O2", "mean": -1.98, "tensor": [[-2.14, -0.14, 0.37], [-0.08, -1.37, 0.42], [0.38, 0.44, -2.44]]}, {"site": "O3", "mean": -1.77, "tensor": [[-1.87, -0.15, -0.02], [-0.14, -2.09, -0.07], [-0.01, -0.09, -1.35]]}, {"site": "O4", "mean": -1.91, "tensor": [[-1.82, 0.25, 0.33], [0.2, -2.01, 0.04], [0.36, 0, -1.89]]}, {"site": "F", "mean": -1.4, "tensor": [[-1.64, -0.06, 0], [0.06, -1.64, 0], [0, 0, -0.92]]}], "infrared_active_frequencies_cm-1": [87, 88, 101, 112, 116, 130, 149, 157, 158, 173, 178, 180, 195, 201, 214, 223, 232, 232, 240, 241, 273, 276, 279, 309, 321, 324, 383, 393, 416, 444, 493, 508, 524, 539, 570, 572, 864, 872, 904, 914, 934, 936, 969, 978], "permittivity_that_each_adds": [0.0, 0.07, 1.31, 0.05, 0.39, 0.02, 0.0, 0.18, 0.04, 1.04, 0.18, 0.01, 1.31, 0.38, 0.31, 0.07, 0.09, 0.79, 0.24, 0.01, 0.18, 0.69, 0.02, 0.03, 0.01, 0.02, 0.0, 0.0, 0.0, 0.0, 0.02, 0.26, 0.04, 0.06, 0.0, 0.01, 0.0, 0.04, 0.12, 0.04, 0.17, 0.03, 0.1, 0.0], "other_optical_frequencies_cm-1": [103, 110, 127, 155, 157, 181, 183, 220, 245, 254, 274, 307, 387, 420, 497, 521, 549, 861, 911, 927, 981], "highest_polar_longitudinal_frequency_cm-1": 1040}, "structure": {"cell": {"a": 11.491, "c": 5.382}, "sites": [["Na", "2a", 0, 0, 0], ["Na", "8g", 0.0892, 0.3947, 0.4903], ["Ho", "8g", 0.1153, 0.8182, 0.4757], ["Si", "8g", 0.1041, 0.2469, 0.9886], ["O", "8g", 0.0333, 0.2063, 0.7412], ["O", "8g", 0.0489, 0.1852, 0.2331], ["O", "8g", 0.1102, 0.3878, 0.0169], ["O", "8g", 0.2036, 0.7629, 0.0693], ["F", "2b", 0, 0, 0.5]], "relaxed_in": "r²SCAN", "starting_structure": "a calculated one from the Materials Project"}, "ground_state": {"method": "r²SCAN", "program": "our DFT code", "energy_above_hull_meV_per_atom": 0, "magnetic_order_without_4f_moments": "none"}, "notes_on_the_results": {"notes": ["Of the 8.35 that the ions add to the mean permittivity, 1.31 comes from the vibration at 195 cm⁻¹ (kinetic energy 64% O and 23% Ho), 1.31 from that at 101 cm⁻¹ (70% Na and 20% Ho) and 1.04 from that at 173 cm⁻¹ (51% Na, 21% O, 13% Ho and 13% F). The polar vibrations' mean frequency, weighted by what each adds and taken over inverse squares, is 166 cm⁻¹.", "The lowest optical vibration's kinetic energy is 60% Na and 26% Ho, and the highest one's 58% O and 42% Si."]}, "run_times": {"this_property": ["Our DFT code, r²SCAN DFPT Γ-point phonons, permittivity and Born charges with their ground state (30 atoms, 24 k-points): 10 min on 16 vCPUs (AMD EPYC)."]}}